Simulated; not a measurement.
{"title": "Selective deposition: a molecule's loss from a full layer of PhPO₃H₂ [phenylphosphonic acid] on methylated amorphous SiO₂ (a model of SiOCH), with 2.8 Si–CH₃ and 1.4 OH per nm², by heat", "notation": "A star marks what is bound to the surface. Where an atom or a bond is called the face's, it may be the layer's.", "scope": "Only a few sorts of loss were searched, and “the by-product” is whatever leaves the layer. The molecule's going back as it came isn't among them. A step that takes a proton of the face's was tried only for a molecule with one nearby. No other isomer of what leaves was searched.", "series": [{"series": "Selective deposition: a molecule's loss from a layer of PhPO₃H₂ [phenylphosphonic acid] on each surface, by heat", "what_changes": "the surface"}, {"series": "Selective deposition: a molecule's loss from a layer of each inhibitor on methylated amorphous SiO₂ (a model of SiOCH), with 2.8 Si–CH₃ and 1.4 OH per nm², by heat", "what_changes": "the inhibitor"}], "method": {"slab": "The slab was cut from a glass that the learned potential PET-MAD-S 1.6 quenched from the melt, and that r²SCAN+rVV10 relaxed to zero stress. Its lower part is held, and the cut bonds there are capped with H or OH. That potential chose which silanols to condense, and CH₃ then took the place of four of the six OH that were left. One OH lies in the open, and the other is sheltered, on a Si that also bears a CH₃. r²SCAN+rVV10 relaxed that, and found none of a learned potential's annealed forms lower. It carries a layer of PC₆H₆O₃ from PhPO₃H₂, held by O–Si bonds, in place of some of the face's OH (PhPO₃H₂ + OH* → PC₆H₆O₃* + H₂O), with 1 in the cell, or 0.7 per nm². Learned potentials proposed that packing, and it's full by our own criterion. For each sort of loss up to three molecules were tried, from the half that the potential finds better held (or the nearest pairs, for a disulfide), and the easiest is given. A weaker one may go sooner, and the last ones later. For this record DFT relaxed all but the 34 held atoms of the slab's 123 (Si₂₉PC₁₀H₂₅O₅₈), in a periodic cell of 12.05 by 12.04 Å at 91° (1.45 nm²) that is 30 Å high.", "dft": "Plane-wave PAW DFT, with a cutoff of 540 eV (around which the plane waves fade out), the Γ point alone, Gaussian smearing of 0.01 eV and a dipole correction. Each gas is one molecule in a box, at the same cutoff. Structures were converged on r²SCAN+rVV10's own forces, to 0.03 eV/Å unless a doubt says otherwise, by our optimiser, in which a learned potential only chooses the next point. Each energy is then a single point with a search for lower electronic states, magnetic ones included. The values in HSE06-D3(BJ), optB88-vdW, rev-vdW-DF2 and ωB97M-V are such single points on r²SCAN+rVV10's structures, and not those methods' own minima or saddles.", "search_for_reactions": "The sorts of reaction were chosen by rule, from the molecule's groups and the face's sites. Each was searched with the potential PET-MAD (PET-MAD-S 1.6, learned from r²SCAN without spin), with D3(BJ) added, from many conformers at a few sites of each kind, by climbing from half-made bonds and by driving them. DFT followed the likeliest paths of the likeliest sorts, going by their tops and by how firmly their products are held. A product is its own path's, and a lower one may lie at another site. A saddle has a negative curvature in DFT, and was followed down on both sides. No barrier was searched for between the layer and a path's own start. A lower path, or another reaction altogether, may exist.", "states": "All of these are r²SCAN+rVV10's, unless a key names another method. An atom's number is its place in the cell, and a bonded neighbour is any atom within about 1.3 times the sum of the covalent radii, which at a saddle can be a mere contact. Energies count from the surface before the step, with any arriving gas far away. An imaginary wavenumber is from DFT's curvature along a direction that the optimiser's model gave, so its size is a lower limit. A slab's gap and edges are those of the whole thin slab at its k-points, surface states and underside included, so they aren't the material's own. Where a molecule has no bound empty level, its LUMO is a state of its box. The dipole is the whole cell's, and is positive where its positive end is on top. Positions are those of the molecule and the atoms that hold it, with the vacuum along +z."}, "known_errors": ["This method's transition states missed our check against measurements: r²SCAN+rVV10 put 18 of 19, mostly of small molecules on silicon and metals, lower against the gas than experiments do, and was off by 0.38 eV on average (76% of their mean size, or 3.7 decades in a rate at 250 °C), and rev-vdW-DF2 by 0.30 eV (59%). A second check judged r²SCAN+rVV10's mean errors by pass marks that we fixed beforehand. Its measurements are mostly of small molecules, and its desorptions mostly of weakly bound ones, near 200 K. The 55 free-energy barriers to desorption from metals were 22% off, mostly too high, which passes, but is no better than guessing one value for all (rev-vdW-DF2 was 30% off, mostly too low, and misses). Without Au and Ag r²SCAN+rVV10's error is 32%, which would miss. The 31 on bare oxides and graphite were 18% off, which passes (rev-vdW-DF2 was 29% off, and misses). The 20 prefactors of desorption were 1.5 decades off, mostly too high, which only just passes, but is no better than guessing one value for all. The 16 free-energy barriers to a first reaction on metals were 26% off, mostly too low, which misses (rev-vdW-DF2 was 26% off, mostly too low, and misses). The 14 free-energy barriers to a layer's decomposition on metals were 51% off, mostly too high, which misses, and is no better than guessing one value for all (rev-vdW-DF2 was 50% off, and misses). The worst was four times too high, in a perfect layer that left its fragments no free site, and 3 more layers gave no value. The 10 chances that a precursor reacts at a collision were 4.2 decades off, too high in 8, which misses, and is no better than guessing one value for all (rev-vdW-DF2 was 4.0 decades off, too high in 8, and misses). About half of those references are our estimates from the dose that saturates a face, whereas the calculation is for its best site. The 12 chances that H₂ or CH₄ reacts at a collision with a metal were 1.6 decades off, too high in 12, which passes (rev-vdW-DF2 was 1.0 decades off, too high in 10, and passes). The 43 full layers' densities were 27% off, which misses. On metals the outcome was right for 42 of 43 molecules that react on heating, and 18 of 27 that leave whole, which misses. Another 5 of its slowest cases hadn't ended. No rate was checked for a precursor of Mo, Ru or Hf, on a native oxide, or for any precursor on a layer.", "Outside the rates, energies are electronic ones, extrapolated to no smearing, with no zero-point, thermal or entropy terms and no spin–orbit coupling. They hold for this slab and coverage, and the slab's size wasn't varied for this case.", "The layer is one small, perfect patch, and its neighbours' rearranging adds noise to every energy. A molecule beside a gap, a step or an earlier loss may go much sooner. One that has made further bonds to the face or to its neighbours, which this layer leaves out, may go much later.", "These are calculated steps on ideal slabs, and no forecast of whether or where a film grows, even where the methods agree. A rule that we built on such steps called 22 of 50 published cases of selective deposition rightly (44%), where always saying “no selectivity” gets 25.", "The SiOCH slab may not be in its lowest form. "], "doubts": ["This is one patch of 1.5 nm² of one glass, whose sites differ from each other and from other patches'. It has strained small rings, and hollows about 5 Å deep. Its methyls are all on top, where a real low-k film also has them inside, and often pores."], "reactions": [{"sort": "loss of its tail with a proton of the face's", "equation": "C₆H₆O₃P* + H* → C₆H₆ + HO₃P*", "reacting_bonds": {"where_the_path's_search_began": "with the proton of an OH bonded to one Si, for the first molecule that was tried", "bonds_to_form": ["H107–C112"], "bonds_to_break": ["P109–C112", "O106–H107"], "pairs_that_the_search_drew_together": ["P109–O106"]}, "outcome": "Two saddles were found on the path.", "doubts": ["Some of these results are doubtful; see the notes after them."], "values": [{"quantity": "energy of the highest saddle, from the surface before it", "eV": {"r²SCAN+rVV10": 3.19, "HSE06-D3(BJ)": 3.43, "optB88-vdW": 3.04, "rev-vdW-DF2": 2.98, "ωB97M-V": 3.43}, "agreement": "The slab's 5 methods with dispersion agree on the sign, and span 0.45 eV, or 14% of r²SCAN+rVV10's value."}, {"quantity": "reaction energy with all the products on the surface, from the surface before it", "eV": {"r²SCAN+rVV10": 1.8, "HSE06-D3(BJ)": 1.88, "optB88-vdW": 1.34, "rev-vdW-DF2": 1.41, "ωB97M-V": 1.83}, "agreement": "The slab's 5 methods with dispersion agree on the sign, and span 0.54 eV, or 30% of r²SCAN+rVV10's value."}, {"quantity": "reaction energy with the by-product in the gas, from the surface before it", "eV": {"r²SCAN+rVV10": 2.1, "HSE06-D3(BJ)": 2.21, "optB88-vdW": 1.73, "rev-vdW-DF2": 1.67, "ωB97M-V": 2.15}, "agreement": "The slab's 5 methods with dispersion agree on the sign, and span 0.54 eV, or 26% of r²SCAN+rVV10's value."}, {"quantity": "desorption energy of the by-product, which includes the surface's relaxation afterwards, with no barrier searched for", "eV": {"r²SCAN+rVV10": 0.3, "HSE06-D3(BJ)": 0.33, "optB88-vdW": 0.39, "rev-vdW-DF2": 0.26, "ωB97M-V": 0.32}, "agreement": "The slab's 5 methods with dispersion agree on the sign, and span 0.13 eV, or 43% of r²SCAN+rVV10's value."}], "notes": ["Where two minima follow each other on the path, the saddle between them wasn't located. They can differ in conformation or in bonding."], "states": [{"state": "the path's start", "is": "a minimum", "energy_eV": 0.51, "lengths_Å": {"H107–C112": 3.87, "P109–C112": 1.79, "O106–H107": 0.96, "P109–O106": 5.16}}, {"state": "saddle 1", "is": "a saddle", "energy_eV": 3.19, "lengths_Å": {"H107–C112": 1.18, "P109–C112": 1.92, "O106–H107": 1.75, "P109–O106": 3.94}, "angles_deg": {"P109–C112–H107": 102, "O106–H107–C112": 170}, "imaginary_wavenumber_per_cm": 48, "bonded_neighbours_Å": {"O106": "Si72 1.64, Si74 1.90", "H107": "C112 1.18", "P109": "O110 1.45, O108 1.57, O111 1.58, C112 1.92", "C112": "H107 1.18, C117 1.44, C113 1.44, P109 1.92"}, "bader_charges_e": {"O106": -1.59, "H107": 0.29, "P109": 3.55, "C112": -0.5}, "gap_eV": {"r²SCAN+rVV10": 1.92, "HSE06-D3(BJ)": 2.83}, "dipole_e_Å": 0.71, "other_bonds_since_the_reactants": "Si74–O106 formed"}, {"state": "intermediate 1", "is": "a minimum", "energy_eV": 2.93, "lengths_Å": {"H107–C112": 1.09, "P109–C112": 2.11, "O106–H107": 2.81, "P109–O106": 4.59}, "other_bonds_since_the_reactants": "Si74–O106 formed"}, {"state": "saddle 2", "is": "a saddle", "energy_eV": 2.99, "lengths_Å": {"H107–C112": 1.09, "P109–C112": 2.21, "O106–H107": 2.98, "P109–O106": 4.63}, "angles_deg": {"P109–C112–H107": 92, "O106–H107–C112": 171}, "imaginary_wavenumber_per_cm": 469, "bonded_neighbours_Å": {"O106": "Si72 1.62, Si74 1.80", "H107": "C112 1.09", "P109": "O110 1.45, O111 1.51, O108 1.57, C112 2.21", "C112": "H107 1.09, C117 1.42, C113 1.42, P109 2.21"}, "bader_charges_e": {"O106": -1.67, "H107": 0.1, "P109": 3.49, "C112": -0.18}, "gap_eV": {"r²SCAN+rVV10": 2.38, "HSE06-D3(BJ)": 3.48}, "dipole_e_Å": 0.87, "other_bonds_since_the_reactants": "Si74–O106 and O78–H118 formed, and O111–H118 parted"}, {"state": "intermediate 2", "is": "a minimum", "energy_eV": 1.78, "lengths_Å": {"H107–C112": 1.08, "P109–C112": 3.04, "O106–H107": 4.61, "P109–O106": 6.65}, "other_bonds_since_the_reactants": "Si74–O106 and O78–H118 formed, and Si74–O78 and O111–H118 parted"}, {"state": "the path's end", "is": "a minimum", "energy_eV": 1.8, "lengths_Å": {"H107–C112": 1.08, "P109–C112": 4.77, "O106–H107": 2.89, "P109–O106": 5.91}, "bonded_neighbours_Å": {"O106": "Si72 1.67, Si74 1.68", "H107": "C112 1.08", "P109": "O110 1.45, O111 1.46, O108 1.55", "C112": "H107 1.08, C117 1.39, C113 1.39"}, "bader_charges_e": {"O106": -1.68, "H107": 0.01, "P109": 3.61, "C112": -0.02}, "gap_eV": {"r²SCAN+rVV10": 4.1, "HSE06-D3(BJ)": 4.87}, "dipole_e_Å": -0.1, "other_bonds_since_the_reactants": "Si74–O106 and O78–H118 formed, and Si74–O78 and O111–H118 parted"}, {"state": "the surface after the step", "is": "a minimum", "lengths_Å": {"P109–O106": 5.84}, "bonded_neighbours_Å": {"O106": "Si72 1.66, Si74 1.68", "P109": "O110 1.45, O111 1.46, O108 1.55"}, "bader_charges_e": {"O106": -1.68, "P109": 3.61}, "gap_eV": {"r²SCAN+rVV10": 5.12, "HSE06-D3(BJ)": 6.18}, "band_edges_from_the_vacuum_eV": {"r²SCAN+rVV10": {"highest_filled": -7.83, "lowest_empty": -2.71}, "HSE06-D3(BJ)": {"highest_filled": -8.56, "lowest_empty": -2.38}}, "dipole_e_Å": -0.2, "other_bonds_since_the_reactants": "Si74–O106 and O78–H118 formed, and Si74–O78 and O111–H118 parted"}, {"state": "the leaving gas", "is": "a molecule of C₆H₆", "lengths_Å": {"H107–C112": 1.08}, "bonded_neighbours_Å": {"H107": "C112 1.08", "C112": "H107 1.08, C117 1.39, C113 1.39"}, "bader_charges_e": {"H107": 0.01, "C112": -0.01}, "homo_lumo_gap_eV": {"r²SCAN+rVV10": 5.53, "HSE06-D3(BJ)": 6.27}}], "positions_Å": {"saddle 1": "Si72 8.44 5.41 14.67; Si74 7.23 2.38 14.79; O106 8.49 3.79 14.93; H107 9.11 3.20 16.45; O108 10.90 1.20 15.92; P109 10.26 1.23 17.35; O110 11.17 1.02 18.46; O111 9.00 0.29 17.34; C112 9.48 2.97 17.55; C113 8.38 2.92 18.48; C114 8.30 3.80 19.54; C115 9.30 4.75 19.72; C116 10.40 4.83 18.87; C117 10.50 3.96 17.81; H119 7.62 2.17 18.34; H120 7.47 3.75 20.22; H121 9.23 5.44 20.56; H122 11.17 5.58 19.03; H123 11.34 3.99 17.14", "the surface after the step": "Si72 8.24 5.51 14.67; Si74 6.54 2.98 14.54; O106 7.88 3.91 14.94; O108 12.44 0.88 15.02; P109 13.03 1.51 16.30; O110 14.46 1.75 16.25; O111 12.05 1.74 17.37"}, "notes_on_the_results": {"doubts": ["Its top has no imaginary vibration among the atoms that were moved, so it's very flat, or needs more of the face to move.", "The path's start lies 0.51 eV above the surface before the step. No path up to it was converged, so a higher saddle may lie there.", "By intermediate 2, Si74–O78 and O111–H118 parted too. The energies include that."]}}], "other_sorts_that_were_searched": [{"sort": "leaving with a proton of the face's", "equation": "C₆H₆O₃P* + H* → PhPO₃H₂", "outcome": "The potential ranked it behind those above, so DFT didn't follow it."}], "rates": {"about": "Rates are by transition-state theory, from each named method's energies on r²SCAN+rVV10's structures, with a value for each temperature. The spread is the range of the methods' logarithms. rev-vdW-DF2 and optB88-vdW are close kin, so their agreement shows little. Gases are ideal, with their translation, rigid rotation, symmetry number and spin. Calculated vibrations are r²SCAN+rVV10's harmonic ones, of the whole molecule and of the surface's light atoms that it engages. A small imaginary one counts as real, and any under 50 cm⁻¹ is raised to that. Estimated vibrations come from a rule of ours, which turns a gas's rigid motions into soft vibrations and is fitted to calculated ones, so their prefactors are only typical ones. On 919 calculated states, most of them outside that fit, it misses the free energy's thermal part by 12% on average (about 13-fold in a rate at 280 °C), and by far more with bulky ligands, so it's shifted to match a like calculated state where there is one. Every site is taken to cover 0.2 nm², to match the calculated one, to ignore its neighbours and to trap each molecule that strikes it while it's empty. Desorption follows from that by detailed balance. “At once” marks a constant over kT/h, about 10¹³ s⁻¹, where this theory fails and no spread is given. A reaction's rate is how fast an unreacted site is converted for good, if that were its only reaction. A layer's group that leaves as a molecule counts as lost only once it's in the gas. Tunnelling, other conformers and a weakly bound molecule's free gliding are left out, so the spread isn't the whole error. These are single steps on an ideal face, and not rates of growth.", "celsius": [150, 250, 350, 450], "reactions": [{"equation": "C₆H₆O₃P* + H* → C₆H₆ + HO₃P*", "vibrations": "calculated and estimated", "over_its_transition_state": {"log10_prefactor_per_second_at_250_C": 13.5, "arrhenius_activation_energy_eV_at_250_C": {"r²SCAN+rVV10": 3.23, "rev-vdW-DF2": 3.02, "optB88-vdW": 3.08, "HSE06-D3(BJ)": 3.48, "ωB97M-V": 3.48}, "log10_rate_constant_per_second": {"r²SCAN+rVV10": [-25.0, -17.6, -12.6, -9.0], "rev-vdW-DF2": [-22.5, -15.7, -11.0, -7.6], "optB88-vdW": [-23.2, -16.2, -11.4, -8.0], "HSE06-D3(BJ)": [-27.9, -20.0, -14.6, -10.7], "ωB97M-V": [-28.0, -20.0, -14.7, -10.8], "spread": [5.5, 4.3, 3.7, 3.2]}}, "log10_reverse_rate_constant_per_second": {"r²SCAN+rVV10": [-5.6, -2.3, -0.1, 1.6], "rev-vdW-DF2": [-7.8, -4.1, -1.5, 0.3], "optB88-vdW": [-9.3, -5.3, -2.6, -0.6], "HSE06-D3(BJ)": [-7.6, -3.9, -1.4, 0.4], "ωB97M-V": [-8.2, -4.4, -1.8, 0.1], "spread": [3.7, 3.0, 2.5, 2.2]}, "desorption_of_its_by_product": {"log10_prefactor_per_second_at_250_C": 14.6, "arrhenius_activation_energy_eV_at_250_C": {"r²SCAN+rVV10": 0.19, "optB88-vdW": 0.28, "HSE06-D3(BJ)": 0.22, "ωB97M-V": 0.21}, "log10_rate_constant_per_second": {"r²SCAN+rVV10": [12.2, 12.7, 13.0, 13.2], "rev-vdW-DF2": [12.8, "at once", "at once", "at once"], "optB88-vdW": [11.2, 11.9, 12.3, 12.6], "HSE06-D3(BJ)": [11.9, 12.4, 12.8, 13.0], "ωB97M-V": [12.0, 12.5, 12.9, 13.1], "spread": [1.6, null, null, null]}}, "log10_rate_per_site_per_second": {"r²SCAN+rVV10": [-25.0, -17.6, -12.6, -9.0], "rev-vdW-DF2": [-22.5, -15.7, -11.0, -7.6], "optB88-vdW": [-23.2, -16.2, -11.4, -8.0], "HSE06-D3(BJ)": [-27.9, -20.0, -14.6, -10.7], "ωB97M-V": [-28.0, -20.0, -14.7, -10.8], "spread": [5.5, 4.3, 3.7, 3.2]}}]}, "run_times": ["r²SCAN+rVV10 relaxation, with the learned potential PET-MAD choosing the steps, 2 runs (111 to 123 atoms): 38 to 72 s each on 16 vCPUs (AMD EPYC, Intel Xeon).", "r²SCAN+rVV10 single point, with a search for lower electronic states, 9 runs (111 to 123 atoms): 82 to 326 s each on 16 vCPUs (AMD EPYC, Intel Xeon).", "search for the step's paths with the learned potential PET-MAD and D3(BJ), 2 runs (123 atoms): 3,430 to 4,073 s each on 32 vCPUs (AMD EPYC, Intel Xeon).", "r²SCAN+rVV10 search for saddles and their ends in the DFT code, with the learned potential PET-MAD choosing the steps (123 atoms): 3,764 s on 16 vCPUs (AMD EPYC).", "r²SCAN+rVV10 relaxation of a molecule in the DFT code, with the learned potential PET-MAD choosing the steps (12 atoms): 36 s on 8 vCPUs (Intel Xeon).", "r²SCAN+rVV10 single point of a molecule in the DFT code, with a search for lower electronic states (12 atoms): 64 s on 8 vCPUs (Intel Xeon).", "rev-vdW-DF2 single point of a molecule in the DFT code, with a search for lower electronic states (12 atoms): 40 s on 8 vCPUs (Intel Xeon).", "optB88-vdW single point of a molecule in the DFT code, with a search for lower electronic states (12 atoms): 39 s on 8 vCPUs (Intel Xeon).", "HSE06-D3(BJ) single point of a molecule in the DFT code, with a search for lower electronic states (12 atoms): 56 s on 8 vCPUs (Intel Xeon).", "ωB97M-V single point of a molecule in the DFT code, with a search for lower electronic states (12 atoms): 116 s on 8 vCPUs (Intel Xeon).", "rev-vdW-DF2 single point, with a search for lower electronic states (123 atoms): 78 s on 16 vCPUs (Intel Xeon).", "optB88-vdW single point, with a search for lower electronic states (123 atoms): 63 s on 16 vCPUs (Intel Xeon).", "HSE06-D3(BJ) single point, with a search for lower electronic states (123 atoms): 190 s on 16 vCPUs (AMD EPYC).", "ωB97M-V single point, with a search for lower electronic states (123 atoms): 598 s on 16 vCPUs (AMD EPYC).", "rev-vdW-DF2 single points on 4 structures in the DFT code, with a search for lower electronic states (123 atoms): 233 s on 16 vCPUs (Intel Xeon).", "optB88-vdW single points on 4 structures in the DFT code, with a search for lower electronic states (123 atoms): 230 s on 16 vCPUs (Intel Xeon).", "HSE06-D3(BJ) single points on 4 structures in the DFT code, with a search for lower electronic states (123 atoms): 723 s on 16 vCPUs (AMD EPYC).", "ωB97M-V single points on 4 structures in the DFT code, with a search for lower electronic states (123 atoms): 4,026 s on 16 vCPUs (Intel Xeon).", "r²SCAN+rVV10 force constants by finite differences in the DFT code, 7 runs (111 to 123 atoms): 269 to 1,632 s each on 16 vCPUs (AMD EPYC, Intel Xeon).", "r²SCAN+rVV10 force constants by finite differences in the DFT code (12 atoms): 482 s on 8 vCPUs (Intel Xeon)."]}